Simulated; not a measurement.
{"formula": "Y2SnBi", "space_group": "Cmcm", "property": "optical response and colour of a metal", "method": {"name": "r²SCAN+rVV10", "program": "dft", "known_error": "In our tests on 21 metals, its reflectance near 633 nm missed the measured one by 4 percentage points in the median, but by 19 to 28 in copper, TiN and AuAl₂, and in an earlier test by 38 in VN."}, "notes": ["The spectrum is that of independent particles, without local fields or spin–orbit coupling. The free electrons' damping isn't calculated, but taken as 0.1 eV. The transitions between bands are smeared by 0.1 eV, and their lifetimes, which would smooth peaks and dips, are left out.", "A reflectance is a flat surface's at normal incidence, and the colour is that of its mirror reflection in daylight. They and ε are means over polarisations. The film is free-standing and has that mean ε, and the sunlight is AM1.5G. The sphere is far smaller than the wavelength, and a value for a range is a mean over photon energy.", "The lowest plasmon is taken as the first energy at which ε₁ rises through zero with an ε₂ under 2, or under 5 if that zero is sharp. The strongest peak of energy loss can lie far higher. Over 8 eV ε₁ often grazes zero, so the plasmon can be many eV wide, and another zero could have counted. Its energy hasn't been tested against measurement."], "structure": {"cell": {"a": 4.489, "b": 23.953, "c": 4.349}, "sites": [["Y", "4c", 0, 0.0613, 0.25], ["Y", "4c", 0, 0.319, 0.25], ["Sn", "4c", 0, 0.4537, 0.25], ["Bi", "4c", 0, 0.1885, 0.25]], "relaxed_in": "r²SCAN+rVV10", "starting_structure": "a calculated one from the Alexandria database"}, "values": {"unscreened_plasma_energy_of_free_electrons_eV": 2.54, "least_unscreened_plasma_energy_over_polarisations_eV": 1.9, "polarisation_of_plasmon_and_onset": "along c", "lowest_plasmon_eV": 14.25, "interband_onset_eV": null, "reflectance_percent": {"450 nm": 45, "550 nm": 43, "633 nm": 44, "650 nm": 43}, "permittivity_at_633_nm": {"ε1": 9.4, "ε2": 15}, "interband_ε2": {"0.5 eV": 17, "0.75 eV": 18, "1 eV": 16, "1.25 eV": 16, "1.5 eV": 13, "2 eV": 15, "3 eV": 15, "5 eV": 9.6}, "colour_CIELAB": {"L*": 72, "a*": 0, "b*": -2, "C*": 2}, "sunlight_absorbed_by_an_opaque_piece_percent": 55, "daylight_through_a_10_nm_film_percent": 29, "width_of_hyperbolic_range_eV": 0.0, "absorption_of_a_small_sphere_in_water_um2_per_um3": {"400 to 700 nm": 12, "700 to 1350 nm": 5.7}, "mean_interband_ε2_from_800_to_2500_nm": 16}, "ground_state": {"method": "r²SCAN+rVV10", "program": "dft", "energy_above_hull_meV_per_atom": 23, "magnetic_order": "none"}, "notes_on_the_results": {"notes": ["The free electrons' plasma energy is 2.54 eV (1.9 along a, 2.1 along b and 3.4 along c). The plasmon is given for light polarised along c, where the crystal conducts best. That polarisation's ε₁ first rises through zero at 0.69 eV, but with an ε₂ of 13 that is too damped to count as a plasmon. The lowest zero that is sharp, or has little loss, is the plasmon at 14.25 eV.", "Up to 8 eV, the mean ε₂ of the transitions between bands has a local peak of 16 at 2.5 eV. For light polarised along c, the ε₂ of the transitions between bands is already over 1 at 0.3 eV, the lowest energy that is looked at, so no onset is given. A clear window, in which it stays under 1 just above the plasmon, is looked for only where the plasmon lies under 5 eV.", "At 633 nm, depending on the polarisation, it reflects 40% along a, 46% along b and 45% along c, a contrast of 7 points by the unrounded values.", "The absorption of a small sphere of it in water has no strong, clear peak between 0.5 and 5 eV, but rises to 53 μm² per μm³ by 5 eV. The sphere's plasmon needs ε₁ near −3.5 and a small ε₂.", "From 0.31 eV to 0.68 eV, ε₁ is negative for one polarisation and positive for another, and that is the widest of several such stretches. But to count as hyperbolic it has to be larger in size than ε₂ in both, and no such range is 0.05 eV wide. Within that stretch it comes nearest at 0.44 eV, where ε is −4.2 + 22i along a, 17 + 32i along b and −37 + 20i along c."]}, "run_times": {"this_property": ["r²SCAN+rVV10 single point with independent-particle optics (8 atoms, 240 k-points, 60-point k-mesh for the optics, 136 bands, k·p interpolation between the k-points): 89 s on 4 vCPUs (AMD EPYC)."]}}